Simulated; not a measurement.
{"layers_of": "SiF", "formula": "SiF", "series": "Only the coverage changes.", "face": "δ-Ni₂Si(100)", "about": "Part of a network of reactions for the thermal atomic layer deposition of Ni2Si on itself. The slab was cut from the crystal at rev-vdW-DF2's lattice (a = 5.016, b = 3.715, c = 7.040 Å), and is 6.9 Å thick, with its lowest 44% of atoms held and Ni outermost. In rev-vdW-DF2 it had the lowest surface energy, by only 1 to 3%, of 57 endings of 9 low-index faces that aren't polar, each in its smallest cell, at chemical potentials midway between those of the film's equilibria with its two neighbouring solids. In rev-vdW-DF2's tests of this slab with Cl, CO and an adatom, a finer k-mesh than the energies' moved an energy of adsorption by up to 0.007 eV (0.5%), a wider cell (where the site was the same) by 0.009 eV (0.7%), and more held layers by 0.07 eV (5.0%), where the percentages are of those energies' mean size. The film is taken to be this form of the crystal, though it may grow in another, or be amorphous.", "method": "Plane-wave PAW DFT in our DFT code. rev-vdW-DF2 made the structures and vibrations, from starts that learned potentials proposed, and r²SCAN+rVV10, optB88-vdW and RPBE are single points on those structures. optB88-vdW is close kin to rev-vdW-DF2, so their agreement shows little. RPBE has no dispersion, so it binds large fragments too weakly, to the slab and to each other. A star marks what is adsorbed. Energies are electronic, with no zero-point energy unless they say so. PET-MAD ran with D3 dispersion. The slab is Ni48Si24, with its lowest 32 atoms held, in a cell of 1.05 nm² by 25 Å, with a dipole correction. Its k-mesh is 2×2 shifted for structures and 3×3 for energies, which are extrapolated from a Gaussian smearing of 0.2 eV. Each energy had a search for lower electronic states. rev-vdW-DF2's also tested for a magnet, and the other methods have spin only where it found one. Each layer is the lowest that was found with every copy whole and touching the slab, and with no atom of the slab over about 1.8 Å from its site. It has to repeat with the cell, so an order that doesn't fit is missed. Copies may not come within bonding distance, of about 1.25 single bonds, except by metal, Si or B atoms, or as bare P. Nothing here tests a layer against breaking up, or against a compound of the film.", "known_errors": ["Against 9 binding energies of H, O and small molecules on Ru, Rh and Ir, derived from measurements, the mean absolute error was 0.33 eV (29% of the mean size) in rev-vdW-DF2, 0.49 (43%) in r²SCAN+rVV10, 0.33 (29%) in optB88-vdW and 0.29 (25%) in RPBE. In rev-vdW-DF2, all of them were too strong. RPBE's error is mostly that of NH₃ and two alkanes, which it binds too weakly or not at all. In rev-vdW-DF2, 7 differences between them of over 0.2 eV (0.61 on average) were 25% off, and 100% had the right sign. So rev-vdW-DF2 missed our pass mark (0.2 eV and 25%, with differences under 50% off and 85% right in sign). Trends between faces are barely tested. No measured case had a halogen, a precursor or a large ligand, or was on Mo or a compound.", "Against the 7 densest layers seen in vacuum on Ru and Rh, the mean absolute error was 0.10 of a layer (17% of the mean size) in rev-vdW-DF2, 0.14 (23%) in r²SCAN+rVV10, 0.10 (17%) in optB88-vdW and 0.08 (14%) in RPBE. Ours end where one more molecule binds by under 30 kT, partly at assumed temperatures, and Cl's and Br's were 56% and 31% too dense in rev-vdW-DF2, though slow sticking may limit the measured ones. Against 2 measured falls of binding with coverage on Ru, the mean absolute error was 0.18 eV (41% of the mean size) in rev-vdW-DF2, 0.15 (34%) in r²SCAN+rVV10, 0.18 (40%) in optB88-vdW and 0.07 (16%) in RPBE. So rev-vdW-DF2 met our pass mark (20% in the layers, and 0.2 eV and 50% in the falls). No measured case was of a large ligand, or on Mo or a compound.", "For 42 random fragments and faces, a search twice as long from another seed differed by 0.010 eV a copy on average over 216 counts (4% of their mean change with coverage), and 0.24 at worst, where no atom of the slab had moved by over 0.8 Å. Where one had, it was 0.037 eV a copy on average over 69 counts (11% of their mean change with coverage), and 0.23 at worst.", "In 54 random cases with no spin in the narrower cells, VASP's r²SCAN+rVV10 gave the changes in a copy's mean energy with coverage within 0.011 eV of this program's on average (2.4% of their mean size), and 0.05 eV at worst."], "search": "At each count the learned potential PET-MAD began 64 to 96 relaxations, of ordered and random arrangements and of changes to the lowest. Another learned potential also ranked the lowest, with short anneals. DFT relaxed up to 5 of each count, and a lower one may exist.", "reaction": "HF(g) + SiH4(g) → SiF* + 2.5 H2(g)", "how_to_read": "A further copy's energy is the mean for those added since the row before. Structures have z from the clean slab's highest atom. Only the last listed copy vibrates, with everything else still, and it needn't be a typical one.", "clean_face_in_rev-vdW-DF2": {"sides_Å": [[10.24, 0.0], [-0.55, 10.22]], "repeats_of_its_smallest_cell": 4, "work_function_eV": 4.95, "highest_atoms_Å": "Ni 7.19 0.84 -2.36; Ni 4.50 3.40 -2.36; Ni 9.34 8.51 -2.36; Ni 1.80 5.95 -2.36; Ni 5.19 6.83 -1.86; Ni 2.49 9.38 -1.86; Ni 7.89 4.27 -1.86; Ni 0.35 1.72 -1.85; Ni 6.86 8.59 -1.33; Ni 4.71 0.92 -1.33; Ni 9.55 6.03 -1.33; Ni 2.01 3.48 -1.33; Si 8.38 10.20 -0.63; Si 6.24 2.53 -0.63; Si 0.85 7.64 -0.63; Si 3.54 5.09 -0.63; Si 4.67 8.98 -0.65; Si 2.52 1.31 -0.65; Si 7.36 6.42 -0.64; Si -0.17 3.87 -0.65; Ni 3.08 7.30 -0.69; Ni 0.39 9.86 -0.69; Ni 5.78 4.75 -0.69; Ni 8.47 2.20 -0.69; Ni 6.74 0.36 0.00; Ni 4.04 2.91 0.00; Ni 8.88 8.02 0.00; Ni 1.34 5.47 0.00"}, "layers": [{"copies": 1, "per_nm²": 1.0, "each_further_copy_eV": {"rev-vdW-DF2": -1.98, "r²SCAN+rVV10": -1.96, "optB88-vdW": -1.92, "RPBE": -1.69, "range": "0.29 eV, 15% of their mean size (0.06 eV without RPBE)", "signs": "agree"}, "in_rev-vdW-DF2": {"copies_by_their_bonds": {"Si to 4 Ni and 1 Si": 1}, "bonds_to_the_slab_Å": {"Si–Ni": "2.34 to 2.46", "Si–Si": "2.46"}, "mean_bader_charge_e": 0.14, "work_function_eV": 5.36, "largest_move_of_a_slab_atom_Å": 0.75, "the_last_copy's_wavenumbers_cm-1": "84 107 166 220 243 831", "structure_Å": "F 9.39 0.46 2.62; Si 9.07 0.12 1.07"}}, {"copies": 4, "per_nm²": 3.8, "each_further_copy_eV": {"rev-vdW-DF2": -2.17, "r²SCAN+rVV10": -2.39, "optB88-vdW": -2.05, "RPBE": -1.58, "range": "0.81 eV, 40% of their mean size (0.34 eV without RPBE)", "signs": "agree"}, "mean_of_all_copies_eV": {"rev-vdW-DF2": -2.12, "r²SCAN+rVV10": -2.28, "optB88-vdW": -2.02, "RPBE": -1.61}, "in_rev-vdW-DF2": {"copies_by_their_bonds": {"Si to 3 Ni and 1 Si": 4}, "bonds_to_the_slab_Å": {"Si–Ni": "2.20 to 2.59", "Si–Si": "2.76 to 2.77"}, "to_the_nearest_other_copy_Å": "3.71", "mean_bader_charge_e": 0.4, "work_function_eV": 5.62, "largest_move_of_a_slab_atom_Å": 0.28, "the_last_copy's_wavenumbers_cm-1": "46 141 185 223 329 831", "structure_Å": "F 4.35 0.54 2.45; Si 5.04 1.27 1.19; F 6.50 8.21 2.45; Si 7.19 8.93 1.19; F -1.04 5.65 2.45; Si -0.35 6.38 1.19; F 1.65 3.10 2.45; Si 2.34 3.82 1.18"}}, {"copies": 6, "per_nm²": 5.7, "each_further_copy_eV": {"rev-vdW-DF2": -2.12, "r²SCAN+rVV10": -2.19, "optB88-vdW": -2.12, "RPBE": -1.74, "range": "0.45 eV, 22% of their mean size (0.07 eV without RPBE)", "signs": "agree"}, "mean_of_all_copies_eV": {"rev-vdW-DF2": -2.12, "r²SCAN+rVV10": -2.25, "optB88-vdW": -2.05, "RPBE": -1.65}, "in_rev-vdW-DF2": {"copies_by_their_bonds": {"Si to 2 Ni": 4, "Si to 3 Ni": 2}, "bonds_to_the_slab_Å": {"Si–Ni": "2.22 to 2.48"}, "to_the_nearest_other_copy_Å": "2.39 to 2.69", "contacts_of_bonding_length_between_copies": {"Si–Si": 6}, "mean_bader_charge_e": 0.28, "work_function_eV": 6.0, "largest_move_of_a_slab_atom_Å": 0.57, "the_last_copy_is_bonded": "Si to 2 Ni", "the_last_copy's_wavenumbers_cm-1": "96 124 212 228 331 851", "structure_Å": "F 4.22 0.41 2.34; Si 4.98 1.21 1.16; F 9.06 5.52 2.34; Si 9.82 6.32 1.16; F 2.87 6.88 2.88; Si 2.10 7.23 1.52; F 8.27 1.77 2.88; Si 7.49 2.12 1.52; F 5.37 4.52 2.88; Si 5.76 3.76 1.52; F -0.03 9.63 2.88; Si 0.37 8.87 1.52"}}, {"copies": 8, "per_nm²": 7.6, "each_further_copy_eV": {"rev-vdW-DF2": -2.17, "r²SCAN+rVV10": -2.4, "optB88-vdW": -2.07, "RPBE": -1.5, "range": "0.90 eV, 44% of their mean size (0.33 eV without RPBE)", "signs": "agree"}, "mean_of_all_copies_eV": {"rev-vdW-DF2": -2.13, "r²SCAN+rVV10": -2.29, "optB88-vdW": -2.06, "RPBE": -1.61}, "in_rev-vdW-DF2": {"copies_by_their_bonds": {"Si to 3 Ni": 4, "Si to 2 Ni": 4}, "bonds_to_the_slab_Å": {"Si–Ni": "2.19 to 2.43"}, "to_the_nearest_other_copy_Å": "2.40 to 3.58", "contacts_of_bonding_length_between_copies": {"Si–Si": 6}, "mean_bader_charge_e": 0.35, "work_function_eV": 5.93, "largest_move_of_a_slab_atom_Å": 0.63, "the_last_copy_is_bonded": "Si to 2 Ni", "the_last_copy's_wavenumbers_cm-1": "100 127 223 229 332 845", "structure_Å": "F 4.25 0.43 2.36; Si 5.00 1.22 1.17; F 2.85 6.95 2.92; Si 2.14 7.26 1.51; F 9.09 5.54 2.36; Si 9.84 6.33 1.17; F 0.04 9.61 2.92; Si 0.40 8.92 1.51; F 1.48 2.91 2.33; Si 2.23 3.71 1.16; F 6.31 8.01 2.32; Si 7.07 8.81 1.16; F 8.25 1.84 2.92; Si 7.53 2.16 1.51; F 5.44 4.50 2.92; Si 5.79 3.80 1.51"}}, {"copies": 10, "per_nm²": 9.6, "each_further_copy_eV": {"rev-vdW-DF2": -1.46, "r²SCAN+rVV10": -1.55, "optB88-vdW": -1.39, "RPBE": -0.85, "range": "0.70 eV, 53% of their mean size (0.16 eV without RPBE)", "signs": "agree"}, "mean_of_all_copies_eV": {"rev-vdW-DF2": -2.0, "r²SCAN+rVV10": -2.14, "optB88-vdW": -1.92, "RPBE": -1.46}, "in_rev-vdW-DF2": {"copies_by_their_bonds": {"Si to 2 Ni": 4, "Si to 3 Ni": 3, "Si to 3 Ni and 1 Si": 1, "Si to 4 Ni and 3 Si": 1, "Si to 2 Ni and 2 Si": 1}, "bonds_to_the_slab_Å": {"Si–Ni": "2.21 to 2.73", "Si–Si": "2.56 to 2.86"}, "to_the_nearest_other_copy_Å": "2.37 to 2.65", "contacts_of_bonding_length_between_copies": {"Si–Si": 7}, "mean_bader_charge_e": 0.31, "work_function_eV": 6.4, "largest_move_of_a_slab_atom_Å": 0.56, "the_last_copy_is_bonded": "Si to 2 Ni", "the_last_copy's_wavenumbers_cm-1": "111 170 217 241 338 852", "structure_Å": "F -0.26 9.49 3.01; Si 0.14 8.84 1.60; F 6.97 8.71 2.90; Si 6.78 8.51 1.31; F 2.36 3.84 2.87; Si 2.50 3.98 1.29; F 0.65 2.03 1.97; Si 0.35 1.72 0.41; F 5.40 3.88 3.22; Si 5.79 3.57 1.70; F 4.76 6.37 2.62; Si 5.13 6.76 1.10; F 8.14 1.53 3.01; Si 7.47 1.89 1.60; F 4.24 0.28 2.29; Si 5.03 1.10 1.14; F 8.94 5.53 2.29; Si 9.71 6.36 1.14; F 2.23 6.88 3.22; Si 1.90 7.25 1.70"}}, {"copies": 12, "per_nm²": 11.5, "each_further_copy_eV": {"rev-vdW-DF2": -0.77, "r²SCAN+rVV10": -0.99, "optB88-vdW": -0.65, "RPBE": -0.06, "range": "0.93 eV, 151% of their mean size (0.34 eV without RPBE)", "signs": "agree"}, "mean_of_all_copies_eV": {"rev-vdW-DF2": -1.8, "r²SCAN+rVV10": -1.95, "optB88-vdW": -1.71, "RPBE": -1.23}, "in_rev-vdW-DF2": {"copies_by_their_bonds": {"Si to 2 Ni": 4, "Si to 3 Ni": 4, "Si to 2 Ni and 2 Si": 2, "Si to 3 Ni and 3 Si": 2}, "bonds_to_the_slab_Å": {"Si–Ni": "2.21 to 2.73", "Si–Si": "2.68 to 2.88"}, "to_the_nearest_other_copy_Å": "2.01 to 2.46", "contacts_of_bonding_length_between_copies": {"Si–Si": 12, "F–Si": 2}, "mean_bader_charge_e": 0.29, "work_function_eV": 6.5, "largest_move_of_a_slab_atom_Å": 0.63, "the_last_copy_is_bonded": "Si to 3 Ni", "the_last_copy's_wavenumbers_cm-1": "123 188 273 310 338 775", "structure_Å": "F 2.32 6.73 3.25; Si 1.87 6.89 1.73; F 4.84 6.45 2.70; Si 5.12 6.75 1.14; F 0.00 1.34 2.70; Si 0.28 1.64 1.14; F 2.18 3.65 2.81; Si 1.92 3.38 1.23; F 7.02 8.76 2.81; Si 6.77 8.49 1.23; F 9.69 6.17 3.06; Si 9.75 6.24 1.43; F 7.71 1.62 3.25; Si 7.26 1.78 1.73; F 5.25 3.95 3.25; Si 5.44 3.52 1.73; F 8.39 4.80 1.80; Si 7.58 3.95 0.60; F 2.99 9.91 1.80; Si 2.19 9.06 0.60; F -0.14 9.06 3.25; Si 0.04 8.63 1.73; F 4.85 1.06 3.06; Si 4.90 1.12 1.43"}}, {"copies": 13, "per_nm²": 12.4, "mean_of_all_copies_eV": {"rev-vdW-DF2": -1.64, "r²SCAN+rVV10": -1.77, "optB88-vdW": -1.57, "RPBE": -1.07}, "in_rev-vdW-DF2": {"copies_by_their_bonds": {"Si to 2 Ni": 4, "Si to 3 Ni": 2, "Si to 3 Ni and 2 Si": 2, "Si to 3 Ni and 1 Si": 2, "Si to 1 Ni": 1, "Si to 4 Ni and 1 Si": 1, "Si to 1 Ni and 1 Si": 1}, "bonds_to_the_slab_Å": {"Si–Ni": "2.21 to 2.82", "Si–Si": "2.59 to 2.91"}, "to_the_nearest_other_copy_Å": "2.34 to 2.51", "contacts_of_bonding_length_between_copies": {"Si–Si": 16}, "mean_bader_charge_e": 0.26, "work_function_eV": 6.78, "largest_move_of_a_slab_atom_Å": 1.12, "the_last_copy_is_bonded": "Si to 3 Ni", "the_last_copy's_wavenumbers_cm-1": "151 160 189 284 356 806", "structure_Å": "F 2.20 6.90 3.20; Si 1.84 6.94 1.65; F 5.01 3.93 3.38; Si 5.34 3.62 1.85; F 9.83 5.78 2.86; Si 9.62 6.06 1.24; F 4.45 6.28 2.42; Si 4.87 6.70 0.92; F 7.95 2.54 3.56; Si 7.62 2.76 2.01; F 2.94 9.90 1.80; Si 2.07 9.27 0.56; F 5.20 0.86 3.04; Si 5.34 1.27 1.49; F -0.04 8.84 3.35; Si 0.04 8.53 1.79; F 8.63 0.07 2.94; Si 8.71 0.01 1.34; F 7.05 5.88 2.90; Si 7.47 5.08 1.55; F 6.24 8.53 2.83; Si 6.45 8.40 1.22; F 0.43 1.73 3.17; Si 0.48 1.95 1.58; F 2.36 4.06 2.87; Si 2.12 3.62 1.33"}}, {"copies": 14, "per_nm²": 13.4, "mean_of_all_copies_eV": {"rev-vdW-DF2": -1.54, "r²SCAN+rVV10": -1.66, "optB88-vdW": -1.47, "RPBE": -0.96}, "in_rev-vdW-DF2": {"copies_by_their_bonds": {"Si to 3 Ni and 2 Si": 3, "Si to 1 Ni": 3, "Si to 2 Ni": 3, "Si to 3 Ni": 2, "Si to 4 Ni and 1 Si": 1, "Si to 1 Ni and 1 Si": 1, "Si to 2 Ni and 1 Si": 1}, "bonds_to_the_slab_Å": {"Si–Ni": "2.21 to 2.83", "Si–Si": "2.52 to 2.84"}, "to_the_nearest_other_copy_Å": "1.83 to 2.54", "contacts_of_bonding_length_between_copies": {"Si–Si": 17, "F–Si": 1}, "mean_bader_charge_e": 0.27, "work_function_eV": 6.7, "largest_move_of_a_slab_atom_Å": 1.21, "the_last_copy_is_bonded": "Si to 2 Ni and 1 Si", "the_last_copy's_wavenumbers_cm-1": "161 183 190 260 341 850", "structure_Å": "F 4.50 6.39 2.54; Si 4.86 6.72 1.00; F 8.24 3.01 3.74; Si 7.66 2.64 2.28; F 6.15 0.05 3.84; Si 6.15 0.83 2.44; F 2.30 4.26 2.82; Si 2.01 3.76 1.31; F 2.21 6.96 3.16; Si 1.82 6.97 1.62; F 6.79 8.19 2.80; Si 6.60 8.26 1.19; F 9.81 5.88 2.83; Si 9.56 6.06 1.20; F 8.74 0.08 2.98; Si 8.80 0.03 1.36; F 0.34 1.88 3.21; Si 0.42 2.06 1.62; F 2.91 9.90 1.83; Si 2.01 9.27 0.39; F 0.01 8.86 3.34; Si 0.06 8.57 1.77; F 3.03 1.60 3.28; Si 3.97 1.42 2.00; F 7.09 5.65 2.91; Si 7.47 4.93 1.50; F 4.98 3.92 3.33; Si 5.40 3.63 1.81"}}, {"copies": 16, "per_nm²": 15.3, "mean_of_all_copies_eV": {"rev-vdW-DF2": -1.23, "r²SCAN+rVV10": -1.4, "optB88-vdW": -1.12, "RPBE": -0.59}, "in_rev-vdW-DF2": {"copies_by_their_bonds": {"Si to 2 Ni": 6, "Si to 1 Ni and 1 Si": 4, "Si to 3 Ni and 3 Si": 4, "Si to 3 Ni": 2}, "bonds_to_the_slab_Å": {"Si–Ni": "2.23 to 2.44", "Si–Si": "2.57 to 2.74"}, "to_the_nearest_other_copy_Å": "2.30 to 2.40", "contacts_of_bonding_length_between_copies": {"Si–Si": 24}, "mean_bader_charge_e": 0.23, "work_function_eV": 6.4, "largest_move_of_a_slab_atom_Å": 0.86, "the_last_copy_is_bonded": "Si to 2 Ni", "the_last_copy's_wavenumbers_cm-1": "161 212 242 329 374 872", "structure_Å": "F 4.95 8.92 3.18; Si 5.59 8.96 1.72; F 7.30 6.70 3.18; Si 7.30 7.34 1.72; F -0.22 1.12 2.11; Si 0.34 1.71 0.59; F -0.23 6.51 3.06; Si -0.07 6.68 1.45; F 5.16 1.39 3.06; Si 5.32 1.57 1.45; F 4.62 6.23 2.11; Si 5.18 6.82 0.59; F 0.10 3.81 3.18; Si 0.75 3.85 1.72; F 2.46 1.59 3.18; Si 2.46 2.24 1.72; F 2.67 7.41 3.18; Si 2.23 7.35 1.64; F 5.91 4.34 3.18; Si 5.87 3.90 1.64; F 3.21 10.14 1.78; Si 2.51 9.40 0.45; F 8.60 5.03 1.78; Si 7.91 4.29 0.45; F 3.16 4.68 3.50; Si 3.05 4.57 1.91; F 0.51 9.45 3.18; Si 0.47 9.01 1.64; F 8.00 9.79 3.50; Si 7.89 9.68 1.91; F 8.06 2.30 3.18; Si 7.62 2.23 1.64"}}], "denser_layers": "With 17 copies PET-MAD's relaxations left no such layer: a copy broke up (31 starts); a copy rose out of contact with the slab (1 start). DFT didn't try that count. So the last row is where the search ended, and a real layer may saturate before or after it.", "lower_structures": ["In rev-vdW-DF2, with 16 in the cell, a start in which a copy broke up ended 2.45 eV a cell lower, so that layer is at best metastable."], "whether_the_methods_agree_on_further_copies": {"margin_eV": 0.05, "on_each_member's_sign": {"agree": 6, "disagree": 0}, "on_each_pair's_order": {"agree": 10, "disagree": 4, "too_close_to_tell": 1}}, "doubts": ["Some of these results are doubtful; see the notes after them."], "notes_on_the_results": {"doubts": ["With 13, 14, 16 in the cell, atoms of the slab move by up to 1.2 Å, which the listed structures don't show. So those energies include a lifting of atoms or a rebuilding of the face, which wasn't searched for itself. They can lie several eV a cell above the lowest, so no further copy's energy is listed between such a row and the next."]}, "run_times": ["a search for a fragment's layers with the learned potential PET-MAD (112 atoms): 3,802 s on 16 vCPUs (AMD EPYC).", "anneals by molecular dynamics, and relaxations with a learned potential, and not DFT, 9 runs (74 to 104 atoms): 98 to 144 s each on one shared H100.", "relaxations with a learned potential, and not DFT, 9 runs (74 to 104 atoms): 1 to 2 s each on one shared H100.", "rev-vdW-DF2 relaxation of a slab in our DFT code, 38 runs (72 to 104 atoms): 23 to 271 s each on 16 vCPUs (AMD EPYC, Intel Xeon).", "rev-vdW-DF2 single point on a slab in our DFT code, with a search for lower electronic states, 11 runs (72 to 104 atoms): 17 to 510 s each on 16 vCPUs (AMD EPYC).", "r²SCAN+rVV10 single point on a slab in our DFT code, with a search for lower electronic states, 10 runs (72 to 104 atoms): 100 to 281 s each on 16 vCPUs (AMD EPYC, Intel Xeon).", "optB88-vdW single point on a slab in our DFT code, with a search for lower electronic states, 10 runs (72 to 104 atoms): 37 to 109 s each on 16 vCPUs (AMD EPYC).", "RPBE single point on a slab in our DFT code, with a search for lower electronic states, 10 runs (72 to 104 atoms): 30 to 63 s each on 16 vCPUs (AMD EPYC).", "rev-vdW-DF2 force constants of an adsorbate by finite differences in our DFT code, 9 runs (74 to 104 atoms): 219 to 298 s each on 16 vCPUs (AMD EPYC)."]}